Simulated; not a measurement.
{"formula": "AgIn3Sb2Te2", "space_group": "P-4m2", "property": "a calculation that gave no result", "of": {"calculation": "an absorption spectrum with spin–orbit coupling", "settings": {"gap": "HSE06", "wavelength": 589, "thickness": 500}}, "method": {"name": "an absorption spectrum with spin–orbit coupling, for the crystal as relaxed in r²SCAN+rVV10", "program": "dft"}, "notes": ["The remaining notes are on the crystal's structure and ground state.", "The ground state's two gaps alone don't show whether spin–orbit coupling has inverted the bands.", "r²SCAN+rVV10 puts Cu's and Ag's filled d levels too high, so such a compound's gap is typically 0.6 to 1.1 eV too narrow, and can close."], "structure": {"cell": {"a": 4.579, "c": 13.01}, "sites": [["Ag", "1a", 0, 0, 0], ["In", "1d", 0, 0, 0.5], ["In", "2f", 0.5, 0.5, 0.2485], ["Sb", "2g", 0, 0.5, 0.374], ["Te", "2g", 0, 0.5, 0.8799]], "relaxed_in": "r²SCAN+rVV10", "starting_structure": "a calculated one, made by putting other elements into a structure from the Materials Project or the Crystallography Open Database and relaxing it with the learned potential PET-OMat"}, "ground_state": {"method": "r²SCAN+rVV10", "program": "dft", "energy_above_hull_meV_per_atom": 12, "magnetic_order": "none"}, "notes_on_the_results": {"notes": ["With spin–orbit coupling r²SCAN's bands have no gap, against 0.12 eV without it, and a metal's spectrum with the coupling hasn't been set up here."]}, "run_times": {"this_calculation": ["r²SCAN single point, 2 runs (8 atoms): 4 s (32 k-points) and 20 s (128 k-points) on 4 vCPUs.", "r²SCAN single point with band energies, 3 runs (8 atoms, 100 k-points): from 19 s (bands at 3 k-points) to 35 s (bands at 66 k-points) on 4 vCPUs, summing to 77 s.", "r²SCAN+SOC single point with band energies (8 atoms, 50 k-points, with a search for the band edges): 4.2 min on 16 vCPUs (AMD EPYC).", "Together these used 74 vCPU-minutes."]}}